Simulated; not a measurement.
{"formula": "Pb2ZrTiO6", "space_group": "Pm", "property": "electric field gradients and quadrupole couplings", "method": {"name": "r²SCAN", "program": "dft", "known_error": "In our tests on 74 crystals, 83 quadrupole couplings of various elements lay typically 10% from the measured ones, and within 25% four times in five, though small ones can be far off."}, "notes": ["The gradients are for atoms at rest. Vzz is the tensor's principal value of largest size. A coupling is the size of eQVzz/h, for the isotope's tabulated quadrupole moment Q (Stone, IAEA, INDC(NDS)-0833, 2021). A site's number counts its element's sites in the structure's order.", "Spin–orbit coupling is left out, which can move the gradients at and beside Pb. In our tests it moved some heavy elements' by next to nothing, and Bi's in Bi₂Se₃ by over half.", "We haven't compared a gradient at Pb1, Pb2, Pb3 and Pb4 with measurement, so the known error doesn't cover it.", "The remaining notes are on the crystal's structure and ground state.", "The gap in r²SCAN is typically 20 to 30% too narrow, by our tests.", "With spin–orbit coupling a gap in r²SCAN is usually too narrow, so it needn't be nearer the real one than the gap without."], "caution": "Some of these results are doubtful; see the notes after them.", "values": {"sites": {"Pb1": {"Vzz_1e21_V_per_m2": -13.7, "asymmetry": 0.51}, "Pb2": {"Vzz_1e21_V_per_m2": -12.9, "asymmetry": 0.61}, "Pb3": {"Vzz_1e21_V_per_m2": -15.8, "asymmetry": 0.69}, "Pb4": {"Vzz_1e21_V_per_m2": -16.5, "asymmetry": 0.33}, "Zr1": {"Vzz_1e21_V_per_m2": -7.7, "asymmetry": 0.4, "isotope": "91Zr", "quadrupole_coupling_size_MHz": 32.8, "highest_NQR_line_MHz": 9.54}, "Zr2": {"Vzz_1e21_V_per_m2": -5.14, "asymmetry": 0.96, "isotope": "91Zr", "quadrupole_coupling_size_MHz": 21.9, "highest_NQR_line_MHz": 5.82}, "Zr3": {"Vzz_1e21_V_per_m2": -2.02, "asymmetry": 0.33, "isotope": "91Zr", "quadrupole_coupling_size_MHz": 8.6, "highest_NQR_line_MHz": 2.53}, "Zr4": {"Vzz_1e21_V_per_m2": 5.21, "asymmetry": 0.38, "isotope": "91Zr", "quadrupole_coupling_size_MHz": 22.2, "highest_NQR_line_MHz": 6.47}, "Ti1": {"Vzz_1e21_V_per_m2": 0.77, "asymmetry": 0.59, "Vzz_axis": "at 29° to its shortest bond (to O)", "isotope": "49Ti", "quadrupole_coupling_size_MHz": 4.59, "highest_NQR_line_MHz": 0.948}, "Ti2": {"Vzz_1e21_V_per_m2": 3.62, "asymmetry": 0.85, "Vzz_axis": "at 69° to its shortest bond (to O)", "isotope": "49Ti", "quadrupole_coupling_size_MHz": 21.6, "highest_NQR_line_MHz": 4.28}, "Ti3": {"Vzz_1e21_V_per_m2": -3.47, "asymmetry": 1.0, "isotope": "49Ti", "quadrupole_coupling_size_MHz": 20.7, "highest_NQR_line_MHz": 3.96}, "Ti4": {"Vzz_1e21_V_per_m2": 2.6, "asymmetry": 0.66, "Vzz_axis": "at 23° to its shortest bond (to O)", "isotope": "49Ti", "quadrupole_coupling_size_MHz": 15.5, "highest_NQR_line_MHz": 3.17}, "O1": {"Vzz_1e21_V_per_m2": -2.14, "asymmetry": 0.28, "isotope": "17O", "quadrupole_coupling_size_MHz": 1.32, "highest_NQR_line_MHz": 0.391}, "O2": {"Vzz_1e21_V_per_m2": -2.07, "asymmetry": 0.03, "isotope": "17O", "quadrupole_coupling_size_MHz": 1.28, "highest_NQR_line_MHz": 0.385}, "O3": {"Vzz_1e21_V_per_m2": 2.56, "asymmetry": 0.4, "isotope": "17O", "quadrupole_coupling_size_MHz": 1.58, "highest_NQR_line_MHz": 0.461}, "O4": {"Vzz_1e21_V_per_m2": 2.48, "asymmetry": 0.6, "isotope": "17O", "quadrupole_coupling_size_MHz": 1.53, "highest_NQR_line_MHz": 0.434}, "O5": {"Vzz_1e21_V_per_m2": -2.05, "asymmetry": 0.84, "isotope": "17O", "quadrupole_coupling_size_MHz": 1.27, "highest_NQR_line_MHz": 0.344}, "O6": {"Vzz_1e21_V_per_m2": 0.7, "asymmetry": 0.15, "isotope": "17O", "quadrupole_coupling_size_MHz": 0.433, "highest_NQR_line_MHz": 0.129}, "O7": {"Vzz_1e21_V_per_m2": -1.6, "asymmetry": 0.6, "isotope": "17O", "quadrupole_coupling_size_MHz": 0.992, "highest_NQR_line_MHz": 0.28}, "O8": {"Vzz_1e21_V_per_m2": -1.6, "asymmetry": 0.67, "isotope": "17O", "quadrupole_coupling_size_MHz": 0.99, "highest_NQR_line_MHz": 0.277}, "O9": {"Vzz_1e21_V_per_m2": 0.21, "asymmetry": 0.39, "isotope": "17O", "quadrupole_coupling_size_MHz": 0.132, "highest_NQR_line_MHz": 0.039}, "O10": {"Vzz_1e21_V_per_m2": 0.46, "asymmetry": 0.92, "isotope": "17O", "quadrupole_coupling_size_MHz": 0.282, "highest_NQR_line_MHz": 0.076}, "O11": {"Vzz_1e21_V_per_m2": 1.11, "asymmetry": 0.62, "isotope": "17O", "quadrupole_coupling_size_MHz": 0.687, "highest_NQR_line_MHz": 0.194}, "O12": {"Vzz_1e21_V_per_m2": 1.38, "asymmetry": 0.44, "isotope": "17O", "quadrupole_coupling_size_MHz": 0.854, "highest_NQR_line_MHz": 0.247}, "O13": {"Vzz_1e21_V_per_m2": -1.69, "asymmetry": 0.55, "isotope": "17O", "quadrupole_coupling_size_MHz": 1.05, "highest_NQR_line_MHz": 0.299}, "O14": {"Vzz_1e21_V_per_m2": -0.8, "asymmetry": 0.96, "isotope": "17O", "quadrupole_coupling_size_MHz": 0.493, "highest_NQR_line_MHz": 0.131}, "O15": {"Vzz_1e21_V_per_m2": -1.07, "asymmetry": 0.33, "isotope": "17O", "quadrupole_coupling_size_MHz": 0.661, "highest_NQR_line_MHz": 0.194}, "O16": {"Vzz_1e21_V_per_m2": -1.05, "asymmetry": 0.13, "isotope": "17O", "quadrupole_coupling_size_MHz": 0.651, "highest_NQR_line_MHz": 0.194}, "O17": {"Vzz_1e21_V_per_m2": -1.28, "asymmetry": 0.72, "isotope": "17O", "quadrupole_coupling_size_MHz": 0.795, "highest_NQR_line_MHz": 0.22}, "O18": {"Vzz_1e21_V_per_m2": -1.36, "asymmetry": 0.59, "isotope": "17O", "quadrupole_coupling_size_MHz": 0.841, "highest_NQR_line_MHz": 0.238}, "O19": {"Vzz_1e21_V_per_m2": -1.54, "asymmetry": 0.69, "isotope": "17O", "quadrupole_coupling_size_MHz": 0.955, "highest_NQR_line_MHz": 0.266}, "O20": {"Vzz_1e21_V_per_m2": -1.32, "asymmetry": 0.9, "isotope": "17O", "quadrupole_coupling_size_MHz": 0.82, "highest_NQR_line_MHz": 0.22}}}, "structure": {"cell": {"a": 8.503, "b": 7.999, "c": 8.078, "beta": 90.84}, "sites": [["Pb", "2c", 0, 0.2415, 0], ["Pb", "2c", -0.0015, 0.25, 0.4959], ["Pb", "2c", 0.5007, 0.2615, 0.4996], ["Pb", "2c", 0.4985, 0.2661, -0.0042], ["Zr", "1a", 0.2813, 0, 0.2325], ["Zr", "1a", 0.2825, 0, 0.7335], ["Zr", "1a", 0.7782, 0, 0.7344], ["Zr", "1b", 0.7793, 0.5, 0.2343], ["Ti", "1a", 0.7735, 0, 0.2361], ["Ti", "1b", 0.2739, 0.5, 0.2429], ["Ti", "1b", 0.2676, 0.5, 0.74], ["Ti", "1b", 0.7783, 0.5, 0.7367], ["O", "1a", 0.0519, 0, 0.2161], ["O", "1a", 0.0479, 0, 0.7321], ["O", "1a", 0.3282, 0, 0.9813], ["O", "1a", 0.3175, 0, 0.4806], ["O", "1a", 0.5477, 0, 0.7182], ["O", "1a", 0.5648, 0, 0.2332], ["O", "1a", 0.8192, 0, 0.4724], ["O", "1a", 0.8107, 0, 0.9886], ["O", "1b", 0.0629, 0.5, 0.2282], ["O", "1b", 0.0627, 0.5, 0.7277], ["O", "1b", 0.3138, 0.5, 0.9741], ["O", "1b", 0.3119, 0.5, 0.4768], ["O", "1b", 0.549, 0.5, 0.2232], ["O", "1b", 0.5694, 0.5, 0.7229], ["O", "1b", 0.8205, 0.5, 0.4879], ["O", "1b", 0.8152, 0.5, 0.9735], ["O", "2c", 0.3165, 0.2621, 0.7241], ["O", "2c", 0.3152, 0.2611, 0.2226], ["O", "2c", 0.8173, 0.2426, 0.2282], ["O", "2c", 0.817, 0.2589, 0.7246]], "relaxed_in": "r²SCAN", "starting_structure": "a calculated one from the Open Quantum Materials Database"}, "ground_state": {"method": "r²SCAN", "program": "dft", "energy_above_hull_meV_per_atom": 30, "magnetic_order": "none"}, "notes_on_the_results": {"notes": ["Where the asymmetry is near 1, Vzz's sign and axis say little.", "The remaining notes are on the crystal's structure and ground state.", "The crystal's relaxation moved far from the starting structure.", "Another structure of this formula, one from the Materials Project in space group P4mm, lies 8 meV per atom below the crystal.", "The ground state's band edges weren't searched for again with spin–orbit coupling, so its gap with that may be too wide."]}, "run_times": {"this_property": ["r²SCAN single point with electric field gradients (40 atoms, 90 k-points): 61 s on 16 vCPUs (AMD EPYC)."]}}